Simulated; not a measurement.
{"formula": "Ag2V3TeS6", "space_group": "Amm2", "property": "Bader charges", "method": {"name": "r²SCAN, with Bader's analysis of the density", "program": "our DFT code", "known_error": "In our tests on over 100 crystals, our DFT code's and VASP's mean charges of an element differed by 0.01 e in the median, and by about 0.3 e at most, in perchlorates, where our DFT code's match a calculation with all the electrons."}, "notes": ["A Bader charge is not an oxidation state: in a salt it's usually smaller, and in an alloy it also counts how the atoms share the space.", "Our own script averages the atoms' charges, and gives any maximum of the density on a bond between two like atoms of a non-metal or metalloid to those atoms.", "Electrons between the atoms, as in an electride, count as an atom's unless the density has a maximum there.", "The values leave out spin–orbit coupling.", "The remaining notes are on the crystal's structure and ground state.", "Without a U, r²SCAN can turn an insulating sulfide or selenide with moments into a metal, as r²SCAN did GaV₄S₈ in our tests, though most such metals had no gap in HSE06 either."], "caution": "The crystal's structure or ground state is in some doubt; see the notes after the results.", "structure": {"cell": {"a": 8.027, "b": 9.622, "c": 5.583}, "sites": [["Ag", "4d", 0, 0.1693, 0], ["V", "2b", 0.5, 0, 0.1785], ["V", "4e", 0.5, 0.1698, 0.6939], ["Te", "2a", 0, 0, 0.5242], ["S", "4c", 0.3281, 0, 0.5224], ["S", "8f", 0.3174, 0.1676, 0.0219]], "relaxed_in": "r²SCAN", "starting_structure": "a measured one from the Crystallography Open Database"}, "values": {"mean_charges_e": {"Ag": 0.35, "V": 1.45, "Te": 0.12, "S": -0.86}, "mean_basin_volumes_Å3": {"Ag": 20.2, "V": 9.1, "Te": 29.0, "S": 19.8}}, "ground_state": {"method": "r²SCAN", "program": "our DFT code", "energy_above_hull_meV_per_atom": 0, "magnetic_order": "antiferromagnetic"}, "notes_on_the_results": {"notes": ["The remaining notes are on the crystal's structure and ground state.", "The crystal's relaxation began in space group P-62m with 12 atoms in the primitive cell, and didn't keep that symmetry.", "DFT often gives a metal weak moments that the real one lacks, so this one's may not be real.", "The ground state's Fermi level lies about 0.3 eV below a gap of about 0.6 eV, with 2 holes between them for every 24 atoms."]}, "run_times": {"this_property": ["Our DFT code, r²SCAN single point with Bader charges (24 atoms, 300 k-points, spin-polarised): 7.9 min on 16 vCPUs (Intel Xeon)."]}}